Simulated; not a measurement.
{"formula": "CdAlRhS4", "space_group": "P4_122", "property": "band gap", "method": {"name": "HSE06, without phonons or spin–orbit coupling, but for the values that name the coupling", "program": "dft", "known_error": "In our tests on 13 compounds of Ru, Rh or Os without moments, to which it gave under 2.3 eV, HSE06's gap was always wider than the measured one, by 0.35 eV on average."}, "notes": ["If this gap lies between the filled and the empty d levels of Rh, excitations within that shell can absorb light far below it.", "HSE06's band edges were sought on its k-mesh, at points where the ground state's bands lie at or near their edges, and where its own levels pointed to a narrower gap. So a place that symmetry doesn't fix is usually taken from those bands, and is only rough.", "Coordinates of k are in the reciprocal axes of the conventional cell."], "values": {"band_gap_eV": 2.64, "gap_type": "indirect", "valence_top_at": "Γ", "conduction_bottom_at": "near k = (0.5, 0.5, 0.36)", "least_direct_gap_eV": 2.95, "least_direct_gap_at": "near k = (0, 0, 0.45)", "band_gap_with_spin_orbit_eV": 2.63}, "structure": {"cell": {"a": 7.233, "c": 10.233}, "sites": [["Cd", "4c", 0.2576, 0.2576, 0.375], ["Al", "4a", 0, 0.2456, 0], ["Rh", "4b", 0.5, 0.2472, 0], ["S", "8d", 0.0277, 0.2529, 0.7632], ["S", "8d", 0.2521, 0.4635, 0.9818]], "relaxed_in": "r²SCAN", "starting_structure": "a calculated one from the Open Quantum Materials Database"}, "ground_state": {"method": "r²SCAN", "program": "dft", "energy_above_hull_meV_per_atom": 0, "band_gap_eV": 1.82, "magnetic_order": "none"}, "notes_on_the_results": {"notes": ["The gap with spin–orbit coupling is HSE06's, less the 0.01 eV that the coupling takes from the gap in r²SCAN on this structure."]}, "run_times": {"this_property": ["HSE06 single point with band energies (28 atoms, 32 k-points, bands at 3 k-points): 47 s on 32 vCPUs (Intel Xeon).", "r²SCAN+SOC single point with band energies (28 atoms, 36 k-points, with a search for the band edges over many further k-points): 2.7 min on 16 vCPUs (Intel Xeon).", "Together these used 69 vCPU-minutes.", "Of these, the runs added for a study of the band edges with spin–orbit coupling (methods run: r²SCAN+SOC) used 44 vCPU-minutes.", "A calculation may also rest on runs that weren't added for it."]}}